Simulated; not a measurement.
{"property": "XPS core-level shifts at a defect", "host": "4H-SiC", "formula": "SiC", "space_group": "P6_3mc", "defect": "Mg on a site of Si next to an interstitial C", "symbol": "Mg_Si–C_i(-2)", "charge": -2, "series": ["Core-level shifts of Mg in 4H-SiC", "Core-level shifts of the host's atoms around a guest on a site of Si next to an interstitial C in 4H-SiC"], "method": "Every value is calculated by DFT, and not measured, in the plane-wave PAW program VASP 6.6.1. The cell has 160 sites, on a lattice from r²SCAN in our DFT code, with one mean-value k-point, a cutoff of 410 eV and the PAW files C, Mg_GW and Si_GW. The start is the lowest state of this charge in an earlier search of many sites, shapes and spins, in r²SCAN and HSE06. Its relaxation is in the meta-GGA r²SCAN, as a closed shell. That state's bonds, charges and core levels are used to choose at most three atoms, within 5.5 Å of the defect. On that structure, r²SCAN, the screened hybrid HSE06 and the GGA PBEsol give each one's binding energy as the difference of two total energies (ΔSCF), without and with a whole core hole. Its electron leaves the cell, the valence electrons relax, and the atoms and the other core electrons are held. The hole has no spin, and there is no spin–orbit coupling. Such an energy holds a constant of the PAW file, so only its shift is given, from a reference in the same supercell. Our own code aligns each cell with the perfect one by its far atoms' core levels, and takes out the potential of a charged defect's images, as Kumagai and Oba's point charges (Phys. Rev. B 89, 195205) in the crystal's calculated static permittivity. Bader charges are from critic2, with the smooth valence density summed in the whole density's basins, so they can differ from all-electron ones. The warm-ups start from neutral atoms' density, which in a charged cell draws a harmless warning from VASP's mixer (BRMIX).", "definitions": "A positive shift is to a higher binding energy. It's that between two peaks of one sample, with one Fermi level, in the limit of few defects. A defect that moves the Fermi level also moves all the peaks together, which isn't counted. A charged defect's own potential is counted, with no screening by free carriers or by a nearby defect of the other sign. The initial-state part is from the Kohn–Sham core level in the ground state, and the screening part is the rest, which is negative where the electrons screen the hole better than at the reference. The final state is the one that an SCF with a closed shell reached, and there are no satellites, widths or intensities. Few atoms lie beside a dilute defect, so a shift doesn't show that its peak could be seen. A small v is a vacancy.", "lab_check": "This method missed its lab check, whose mark was a mean miss of 25%. On 36 shifts of a host's atom with one or two known bonds changed, r²SCAN's mean miss was 0.63 eV, or 56% of the measured shifts' mean size (59% in HSE06 and 52% in PBEsol). Of the 34 that were measured at 0.3 eV or more, it gave 33 the right sign and 1 almost no shift, but it gave the smaller shift of Si–H in silicon the wrong sign. All are lines of O, C, Si, Ge or As, so no metal's line was checked, and none was measured at a lone defect in a bulk crystal. They are of the same bond at a surface, at an interface or in a film, where its strain, screening and charge differ. Our shift was too large in 13 of the 14 where our defect was charged (mostly O–H), and too small in 15 of the 22 where it was neutral. On 6 shifts between two forms of a guest, mostly in heavily doped or implanted samples, r²SCAN's mean miss was 2.55 eV (89%), with every sign right. Most of that miss is from two shifts in SiO₂ between forms of opposite charge, which it made about 2.5 times too large.", "known_error": "In our tests in r²SCAN, a cell about twice as large moved 35 shifts at 16 charged defects by a mean 0.02 eV (1.5% of their mean size) and at most 0.08, and 12 shifts at 6 neutral ones by a mean 0.04 eV (6%) and at most 0.15, at a deep defect in silicon. A cutoff of 600 eV with harder PAW files for the light elements moved 20 shifts by a mean 0.01 eV (0.7%). Like atoms' core levels in the perfect cells differ by up to 0.04 eV, and mostly by under 0.01, so a shift of under 0.1 eV means little. Searching 61 defects again, with three times the random moves, found a lower state at 7 of their 183 stable charges (4%).", "notes": ["In our test on one pair of gas molecules, the frozen core of this PAW file for Mg made the Mg 2p shift 13% larger than all-electron ΔSCF's in PySCF.", "In our tests on a few gas molecules, the frozen core of this PAW file for Si made Si 2p shifts about 10% larger than all-electron ΔSCF's in PySCF with bonds to F or Cl, and about 20% with bonds to O."], "lines": [{"line": "Mg 2p", "atom": "Mg2", "which": "the defect's own Mg", "neighbours_in_r²SCAN": "5 C at 2.06 to 2.18 Å", "Bader_charge_in_r²SCAN_e": 1.57, "against": "the line of Mg_Si(-2) in the same crystal", "shift_eV": {"r²SCAN": 0.48, "HSE06": 0.47, "PBEsol": 0.47}, "agreement_between_methods": "The three methods agree on the sign. They span 0.01 eV, or 2% of their mean size.", "parts_in_r²SCAN_eV": {"initial_state": 0.48, "screening": 0.0}, "alignment_and_images_included_in_r²SCAN_eV": 0.06, "reference_sites_in_r²SCAN": [{"neighbours": "4 C at 2.08 to 2.10 Å", "Bader_charge_e": 1.56}]}, {"line": "C 1s", "atom": "C1", "which": "part of the defect itself, on no site of C's own or sharing one", "neighbours_in_r²SCAN": "1 C at 1.34 Å, 2 Si at 1.77 to 1.85 Å and 1 Mg at 2.17 Å", "Bader_charge_in_r²SCAN_e": -1.39, "against": "the mean line of C's sites in the perfect crystal", "shift_eV": {"r²SCAN": -1.31, "HSE06": -1.28, "PBEsol": -1.24}, "agreement_between_methods": "The three methods agree on the sign. They span 0.07 eV, or 5% of their mean size.", "parts_in_r²SCAN_eV": {"initial_state": -1.13, "screening": -0.18}, "alignment_and_images_included_in_r²SCAN_eV": -0.65, "reference_sites_in_r²SCAN": [{"share": 0.5, "neighbours": "4 Si at 1.88 to 1.90 Å", "Bader_charge_e": -2.73, "shift_from_the_mean_eV": -0.03}, {"share": 0.5, "neighbours": "4 Si at 1.89 Å", "Bader_charge_e": -2.73, "shift_from_the_mean_eV": 0.03}]}, {"line": "Si 2p", "atom": "Si5", "which": "the Si whose bonds the defect changes most, or one of several such, which is on or near a site of its own, 1.9 Å from the nearest part of the defect", "neighbours_in_r²SCAN": "5 C at 1.85 to 1.94 Å", "Bader_charge_in_r²SCAN_e": 2.8, "against": "the line of Si on the same kind of site in the perfect crystal", "shift_eV": {"r²SCAN": -1.1, "HSE06": -1.1, "PBEsol": -1.06}, "shift_from_the_mean_line_of_all_its_sites_eV": {"r²SCAN": -1.08, "HSE06": -1.08, "PBEsol": -1.04}, "agreement_between_methods": "The three methods agree on the sign. They span 0.04 eV, or 4% of their mean size.", "parts_in_r²SCAN_eV": {"initial_state": -1.02, "screening": -0.08}, "alignment_and_images_included_in_r²SCAN_eV": -0.64, "reference_sites_in_r²SCAN": [{"share": 0.5, "neighbours": "4 C at 1.88 to 1.89 Å", "Bader_charge_e": 2.74, "shift_from_the_mean_eV": -0.02}, {"is_this_atom's": true, "share": 0.5, "neighbours": "4 C at 1.89 to 1.90 Å", "Bader_charge_e": 2.73, "shift_from_the_mean_eV": 0.02}]}], "structure_in_r²SCAN": {"shape": "One Mg lies on a 4-fold site of Si, with 5 C at 2.06 to 2.18 Å. One C lies 0.72 Å from a 4-fold site of C, with 1 C at 1.34 Å, 2 Si at 1.77 to 1.85 Å and 1 Mg at 2.17 Å. Those two atoms are 2.17 Å apart. Of the host's other atoms, these have drawn apart: Si–C from 1.88 to 2.81 Å. The site of Si that holds Mg is of kind 1 of 2, which has 4 C at 1.88 to 1.89 Å in the perfect crystal. The site of C that holds C and C is of kind 1 of 2, which has 4 Si at 1.88 to 1.90 Å in the perfect crystal.", "largest_force_eV_per_Å": 0.03, "triplet_above_the_closed_shell_at_this_structure_and_k_point_eV": 1.01, "nearest_and_most_shifted_atoms": {"columns": "atom, x, y and z (Å from the defect's middle), Bader charge (e), and initial-state shift (eV; C 1s, Mg 2p and Si 2p) from its own site in the perfect crystal, or for one of the defect's own atoms from its reference", "rows": ["C1 0.337 -0.928 -0.455 -1.39 -1.13", "Mg2 -0.337 0.928 0.455 +1.57 +0.48", "C3 -0.999 -0.944 -0.454 -1.52 -1.09", "Si4 1.453 -1.929 0.490 +2.74 -1.14", "Si5 -0.337 -0.944 -2.181 +2.80 -1.02", "C6 -2.077 1.750 -0.277 -2.73 -1.86", "C7 -0.334 0.741 2.507 -2.76 -1.74", "C8 1.409 1.748 -0.274 -2.72 -1.82", "C9 2.922 -1.024 -0.187 -2.74 -0.96", "C10 1.211 -1.936 -2.796 -2.71 -0.94", "Si11 -2.124 -1.938 0.485 +2.74 -1.11", "C12 1.232 -3.666 -0.200 -2.73 -0.49", "Si13 2.726 -1.031 -2.085 +2.71 -0.62", "Si14 1.231 3.417 0.407 +2.75 -0.93", "Si15 -1.908 3.419 0.407 +2.74 -0.89", "Si16 -0.337 2.508 2.968 +2.73 -0.79"]}, "references": {"Mg_Si(-2)": "One Mg lies on a 4-fold site of Si, with 4 C at 2.08 to 2.10 Å. The site of Si that holds Mg is of kind 1 of 2, which has 4 C at 1.88 to 1.89 Å in the perfect crystal."}, "primitive_cell_Å": ["3.0779 0.0000 0.0000", "-1.5390 2.6655 0.0000", "0.0000 0.0000 10.0772"], "supercell_matrix": [[0, 4, 0], [2, -1, -1], [-5, -2, 0]], "nearest_image_Å": 12.3}, "run_times": ["r²SCAN relaxation in VASP, with core levels and a triplet's single point, 2 runs (160 to 161 atoms): 731 to 1,063 s each on 16 vCPUs (AMD EPYC, Intel Xeon).", "r²SCAN relaxation of the perfect cell in VASP, with core levels and Bader charges (160 atoms): 369 s on 16 vCPUs (AMD EPYC).", "r²SCAN single point in VASP, and its Bader charges in critic2, 3 runs (160 to 161 atoms): 158 to 228 s each on 16 vCPUs (AMD EPYC).", "r²SCAN single points without a core hole and with each, in VASP, from a semilocal warm-up, 4 runs (160 to 161 atoms): 379 to 1,103 s each on 16 vCPUs (AMD EPYC).", "HSE06 single point without a core hole, in VASP, from a semilocal warm-up, 3 runs (160 to 161 atoms): 461 to 671 s each on 16 vCPUs (AMD EPYC).", "HSE06 single point with a core hole, in VASP, from a semilocal warm-up, 8 runs (160 to 161 atoms): 397 to 3,436 s each on 16 vCPUs (AMD EPYC, Intel Xeon).", "PBEsol single points without a core hole and with each, in VASP, from a semilocal warm-up, 4 runs (160 to 161 atoms): 136 to 304 s each on 16 vCPUs (AMD EPYC).", "PBEsol single point without a core hole, in VASP, from a semilocal warm-up (160 atoms): 72 s on 16 vCPUs (AMD EPYC)."]}